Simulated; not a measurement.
{"title": "Addition across a double bond, on α-cristobalite SiO₂(101) with 4.9 single silanols per nm²: VOCl₃ binds at O–H, whose hydrogen goes to the ligand O", "sort": "addition across a double bond", "process": "Steps of this sort occur in a precursor's half-cycle of atomic layer deposition. These molecules and this surface are one of many combinations that were calculated for comparison, and need not be a working process.", "equation": "O–H* + VOCl₃ → O–VCl₃(OH)*", "notation": "A star marks what is bound to the surface.", "surface": "α-cristobalite SiO₂(101) with 4.9 single silanols per nm²", "molecules": ["VOCl₃, trichlorooxovanadium"], "series": [{"series": "on α-cristobalite SiO₂(101) with 4.9 single silanols per nm²: MOCl₃ binds at O–H, whose hydrogen goes to the ligand O", "what_changes": "the central atom M", "here": "V"}, {"series": "on α-cristobalite SiO₂(101) with 4.9 single silanols per nm²: a precursor of V binds at O–H, whose hydrogen goes to the ligand O", "what_changes": "the rest of the precursor", "here": "VOCl₃"}], "method": {"slab": "The slab was cut from the bulk crystal, with two sheets of tetrahedra. Its lowest layers are held at the bulk's places, and their cut bonds are capped with H. Its top was annealed with the learned potential PET-MAD-S 1.6, and r²SCAN+rVV10 then chose among several forms. The cell has r²SCAN+rVV10's own lattice constants. For this record DFT relaxed all but the 40 held atoms of the slab's 112 (Si₃₂H₁₆O₆₄), in a periodic cell of 12.86 by 12.86 Å at 99° (1.63 nm²) that is 25 Å high.", "dft": "Plane-wave PAW DFT in our DFT code, with a cutoff of 540 eV (around which the plane waves fade out), the Γ point alone, Gaussian smearing of 0.01 eV and a dipole correction. Each gas is one molecule in a box, at the same cutoff. Structures were converged on r²SCAN+rVV10's own forces, to 0.03 eV/Å unless a doubt says otherwise, by our optimiser, in which a learned potential only chooses the next point. Each energy is then a single point with a search for lower electronic states, magnetic ones included. The values in HSE06-D3(BJ), rev-vdW-DF2, RPBE and ωB97M-V are such single points on r²SCAN+rVV10's structures, and not those methods' own minima or saddles. RPBE has no dispersion term, so can put a state that dispersion binds, as it does a large adsorbed molecule, far too high.", "search": "Paths were searched with the potential PET-MAD (PET-MAD-S 1.6, learned from r²SCAN without spin), with D3(BJ) added. From 8 choices of reacting atoms it relaxed 191 poses with the bonds half made, tried to climb from 33 of them to saddles, and drove the bonds from 20 other starts, and found 47 paths, repeats included. The choices were of these sorts: at an OH bonded to one Si, with that group's own hydrogen; at an OH bonded to one Si, with the proton of a neighbour, an OH bonded to one Si; at an OH bonded to one Si, with that group's own hydrogen, from a start that also touches an OH bonded to one Si. A second learned potential made 158 further searches for saddles and relaxed 200 poses of the adsorbed gas. 10 of the lowest paths were then tried in DFT. The record gives one that runs downhill from the gas if there is one, and otherwise the lowest, preferring those without side reactions. Each saddle has a negative curvature in DFT, and was followed down on both sides. A lower path, or another reaction altogether, may exist. Any barrier between the gas and the path's start wasn't searched for in DFT.", "clusters": "A value “on a cluster” is the slab's in ωB97M-V, plus the named method's less ωB97M-V's on H12Cl3O4Si3V, which is cut from each structure around the reacting atoms, with H on its 9 cut bonds. A gas is its own cluster. Those runs are our DFT code's, all-electron and scalar-relativistic, with the functionals in x2c-TZVPPall with added diffuse functions, and with no counterpoise correction. CCSD(T) is on restricted Hartree–Fock orbitals, with a frozen core and frozen natural orbitals, in x2c-TZVPPall, and MP2 adds the step to x2c-QZVPPall with diffuse functions, without extrapolating. Whatever the cluster leaves out, such as most of a molecule's binding by dispersion, stays the hybrid's. As a test of the cut, the change from r²SCAN+rVV10 to ωB97M-V in the barrier differs by 0.05 eV between cluster and slab, or 5% of that value.", "zero_point_terms": "They are harmonic, from the vibrations of 11 atoms at and around the reacting bonds, with all the others held. Each is for r²SCAN+rVV10's own states, and needn't suit a method whose value is between others.", "warnings": "The optimiser's points go through the program's interface for dynamics, which can warn of a trajectory's energy whenever the search jumps to an unrelated structure. A real change of electronic state at a given structure shows against its single point, and is then listed as a doubt."}, "known_errors": ["This sort of step hasn't been checked against measurements. Where 17 of our saddles' energies from the gas were set against experiments, mostly for small molecules on silicon and metals, r²SCAN+rVV10 was off by 0.38 eV on average (70% of their mean size), and too low in 16. On the same structures the error was 0.30 eV (55%) in rev-vdW-DF2, 0.28 eV (51%) in RPBE.", "In 97 random steps of this kind, searched with one potential, a second search with twice the tries found a path more than 0.1 eV lower, or one with no barrier, in 16, where barriers averaged 0.9 eV. Three slower ones hadn't ended, and neither search can find a mechanism that wasn't among its routes.", "On our structures, mostly of non-metals, VASP's single points repeated 133 of r²SCAN+rVV10's barriers to 0.008 eV on average (1% of their mean size), and 159 reaction energies to 0.012 eV (1%). A finer k-mesh moved such values by under 0.01 eV on average (under 1%), and by 0.17 eV at most.", "Energies are electronic ones, extrapolated to no smearing, with no zero-point, thermal or entropy terms and no spin–orbit coupling. They hold for this slab and coverage, and the slab's size wasn't varied for this case."], "doubts": ["Some of these results are doubtful; see the notes after them."], "reacting_bonds": {"site_and_mechanism": "at an OH bonded to one Si, with the proton of a neighbour, an OH bonded to one Si", "bonds_to_form": ["H101–O114", "V113–O105"], "bonds_to_break": ["O97–H101"], "pairs_that_the_search_drew_together": ["H109–O97"], "bonds_free_to_break_or_stay": ["O105–H109"]}, "outcome": "One saddle was found on the path.", "values": [{"quantity": "barrier"}, {"quantity": "saddle's energy from the gas"}, {"quantity": "reverse barrier"}, {"quantity": "largest rise"}, {"quantity": "adsorption energy", "definition": "The energy of the adsorbed complex less that of the reactants apart. It's negative where the gas binds, before it reacts. Only places near the reacting sites were searched.", "eV": {"r²SCAN+rVV10": -0.52, "CCSD(T) on a cluster": null, "HSE06-D3(BJ)": -0.56, "rev-vdW-DF2": -0.37, "RPBE": 0.44, "ωB97M-V": -0.48}, "agreement": "The slab's 4 methods with dispersion agree on the sign, and span 0.19 eV, or 37% of r²SCAN+rVV10's value. RPBE, without dispersion, has the opposite sign to r²SCAN+rVV10.", "zero_point_term_to_add_eV": {"r²SCAN+rVV10": 0.02}}, {"quantity": "reaction energy", "definition": "The energy of the path's end less that of the reactants apart. It's negative where the step releases energy. The product is the minimum in which this path ends, and may not be the lowest.", "eV": {"r²SCAN+rVV10": -0.16, "CCSD(T) on a cluster": null, "HSE06-D3(BJ)": -0.11, "rev-vdW-DF2": -0.04, "RPBE": 0.91, "ωB97M-V": 0.18}, "agreement": "The slab's 4 methods with dispersion disagree on the sign, and span 0.34 eV, or 212% of r²SCAN+rVV10's value. RPBE, without dispersion, has the opposite sign to r²SCAN+rVV10.", "zero_point_term_to_add_eV": {"r²SCAN+rVV10": -0.01}}], "notes": ["A separate search over sites and conformers found no product of this equation alone that lies more than 0.05 eV below this path's.", "CCSD(T) on a cluster gave no energy for the arriving gas, the saddle, the path's end and the adsorbed complex. Its T₁ diagnostic of 0.033 is too large for one reference to be trusted."], "states": {"about": "All of these are r²SCAN+rVV10's, unless a key names another method. An atom's number is its place in the cell, and a bonded neighbour is any atom within about 1.3 times the sum of the covalent radii, which at a saddle can be a mere contact. Energies count from the surface before the step, with any arriving gas far away. An imaginary wavenumber is from DFT's curvature along a direction that the optimiser's model gave, so its size is a lower limit. Stiff vibrations are the harmonic ones above 1300 cm⁻¹, of the atoms around the reacting bonds alone. A slab's gap and edges are those of the whole thin slab at its k-points, surface states and underside included, so they aren't the material's own. Where a molecule has no bound empty level, its LUMO is a state of its box. The dipole is the whole cell's, and is positive where its positive end is on top.", "in_order": [{"state": "the surface before the step", "is": "a minimum", "lengths_Å": {"O97–H101": 0.97, "H109–O97": 2.55, "O105–H109": 0.96}, "stiff_vibrations_per_cm": [3728, 3804], "bonded_neighbours_Å": {"O97": "H101 0.97, Si73 1.63", "H101": "O97 0.97", "O105": "H109 0.96, Si81 1.63", "H109": "O105 0.96"}, "bader_charges_e": {"O97": -1.46, "H101": 0.62, "O105": -1.45, "H109": 0.62}, "gap_eV": {"r²SCAN+rVV10": 6.72, "HSE06-D3(BJ)": 7.77}, "band_edges_from_the_vacuum_eV": {"r²SCAN+rVV10": {"highest_filled": -8.31, "lowest_empty": -1.59}, "HSE06-D3(BJ)": {"highest_filled": -9.17, "lowest_empty": -1.4}}, "dipole_e_Å": -0.08}, {"state": "the arriving gas", "is": "a molecule of VOCl₃", "bonded_neighbours_Å": {"V113": "O114 1.56, Cl117 2.14, Cl115 2.14, Cl116 2.14", "O114": "V113 1.56"}, "bader_charges_e": {"V113": 2.02, "O114": -0.66}, "homo_lumo_gap_eV": {"r²SCAN+rVV10": 3.47, "HSE06-D3(BJ)": 4.54}}, {"state": "the adsorbed complex", "is": "a minimum off the path, the lowest that was found with the gas whole, which may lie at another site", "energy_eV": -0.52, "lengths_Å": {"V113–O98": 2.25, "V113–H102": 2.75}, "stiff_vibrations_per_cm": [3736, 3797], "bonded_neighbours_Å": {"O98": "H102 0.98, Si74 1.67, V113 2.25", "H102": "O98 0.98", "V113": "O114 1.57, O98 2.25, Cl115 2.16, Cl116 2.18, Cl117 2.22"}, "bader_charges_e": {"O98": -1.45, "H102": 0.65, "V113": 2.08, "sum over the atoms from the gas": -0.05}, "gap_eV": {"r²SCAN+rVV10": 2.43, "HSE06-D3(BJ)": 3.49}, "dipole_e_Å": -0.26, "other_bonds_since_the_reactants": "O98–V113 formed"}, {"state": "the path's start", "is": "a minimum", "energy_eV": -0.34, "lengths_Å": {"H101–O114": 2.82, "V113–O105": 2.23, "O97–H101": 0.96, "H109–O97": 1.99, "O105–H109": 0.98}}, {"state": "the saddle", "is": "a saddle", "energy_eV": 0.5, "lengths_Å": {"H101–O114": 1.46, "V113–O105": 1.91, "O97–H101": 1.05, "H109–O97": 1.01, "O105–H109": 1.78}, "angles_deg": {"O97–H101–O114": 148, "H109–O105–V113": 98}, "imaginary_wavenumber_per_cm": 196, "stiff_vibrations_per_cm": [1588, 2381, 3010], "bonded_neighbours_Å": {"O97": "H109 1.01, H101 1.05, Si73 1.72", "H101": "O97 1.05", "O105": "Si81 1.62, V113 1.91", "H109": "O97 1.01", "V113": "O114 1.60, O105 1.91, Cl115 2.18, Cl116 2.20, Cl117 2.31", "O114": "V113 1.60"}, "bader_charges_e": {"O97": -1.41, "H101": 0.69, "O105": -1.45, "H109": 0.67, "V113": 2.14, "O114": -0.8, "sum over the atoms from the gas": -0.17}, "gap_eV": {"r²SCAN+rVV10": 1.84, "HSE06-D3(BJ)": 2.92}, "dipole_e_Å": -0.77}, {"state": "the path's end", "is": "a minimum", "energy_eV": -0.16, "lengths_Å": {"H101–O114": 1.03, "V113–O105": 1.73, "O97–H101": 1.51, "H109–O97": 0.99, "O105–H109": 3.44}, "stiff_vibrations_per_cm": [2553, 3346], "bonded_neighbours_Å": {"O97": "H109 0.99, Si73 1.64", "H101": "O114 1.03", "O105": "Si81 1.64, V113 1.73", "H109": "O97 0.99", "V113": "O114 1.68, O105 1.73, Cl115 2.16, Cl116 2.18, Cl117 2.50", "O114": "H101 1.03, V113 1.68"}, "bader_charges_e": {"O97": -1.46, "H101": 0.68, "O105": -1.28, "H109": 0.63, "V113": 2.18, "O114": -0.96, "sum over the atoms from the gas": -0.25}, "gap_eV": {"r²SCAN+rVV10": 1.83, "HSE06-D3(BJ)": 2.87}, "dipole_e_Å": -0.44}]}, "structures": {"about": "Positions in Å of the reacting groups and the atoms that hold them, with the vacuum along +z. The slab is periodic in its plane, so two bonded atoms may be printed a cell apart. The minima and saddles are r²SCAN+rVV10's.", "the path's start": "Si73 4.89 7.49 12.33; Si81 5.08 12.20 12.70; O97 5.01 8.37 13.71; H101 4.85 7.97 14.57; O105 4.90 11.31 14.08; H109 5.02 10.34 13.95; V113 5.07 11.58 16.29; O114 4.51 10.12 16.36; Cl115 5.21 12.14 18.36; Cl116 7.19 11.56 15.85; Cl117 3.51 13.11 15.80"}, "notes_on_the_results": {"doubts": ["Another proposed path, which might be lower, came to nothing in DFT. It reacted in another way first."]}, "run_times": ["search for the step's paths with the learned potential PET-MAD and D3(BJ) (117 atoms): 4,242 s on 16 vCPUs (AMD EPYC).", "first guesses at the step's saddles with the learned potential PET-MAD and D3(BJ) (117 atoms): 223 s on 16 vCPUs (Intel Xeon).", "searches for saddles and their ends with a learned potential, and not DFT, 3 runs (117 atoms): 23 to 303 s each on one shared H100.", "turning groups about their bonds, with no energies: 2 s on 4 vCPUs (AMD EPYC).", "relaxations with a learned potential, and not DFT, 2 runs (117 atoms): 33 to 68 s each on one shared H100.", "checks of the proposed structures with the learned potential PET-MAD and D3(BJ), 2 runs (117 atoms): 23 to 207 s each on 8 vCPUs (Intel Xeon).", "r²SCAN+rVV10 relaxation in our DFT code, with the learned potential PET-MAD choosing the steps, 9 runs (112 to 117 atoms): 32 to 137 s each on 16 vCPUs (AMD EPYC, Intel Xeon).", "r²SCAN+rVV10 single point in our DFT code, with a search for lower electronic states, 12 runs (112 to 117 atoms): 43 to 370 s each on 16 vCPUs (AMD EPYC, AMD EPYC 9755, Intel Xeon).", "r²SCAN+rVV10 relaxation of a molecule in our DFT code, with the learned potential PET-MAD choosing the steps (5 atoms): 21 s on 8 vCPUs (AMD EPYC).", "r²SCAN+rVV10 single point of a molecule in our DFT code, with a search for lower electronic states (5 atoms): 38 s on 8 vCPUs (AMD EPYC).", "r²SCAN+rVV10 search for saddles and their ends in our DFT code, with the learned potential PET-MAD choosing the steps (117 atoms): 6,625 s on 16 vCPUs (Intel Xeon).", "search for the lowest product with the learned potential PET-MAD and D3(BJ) (117 atoms): 556 s on 16 vCPUs (AMD EPYC).", "rev-vdW-DF2 single point of a molecule in our DFT code, with a search for lower electronic states (5 atoms): 19 s on 8 vCPUs (AMD EPYC).", "RPBE single point of a molecule in our DFT code, with a search for lower electronic states (5 atoms): 12 s on 8 vCPUs (AMD EPYC).", "HSE06-D3(BJ) single point of a molecule in our DFT code, with a search for lower electronic states (5 atoms): 84 s on 8 vCPUs (Intel Xeon).", "ωB97M-V single point of a molecule in our DFT code, with a search for lower electronic states (5 atoms): 109 s on 8 vCPUs (AMD EPYC).", "rev-vdW-DF2 single point in our DFT code, with a search for lower electronic states (112 atoms): 30 s on 16 vCPUs (AMD EPYC).", "RPBE single point in our DFT code, with a search for lower electronic states (112 atoms): 18 s on 16 vCPUs (AMD EPYC).", "HSE06-D3(BJ) single point in our DFT code, with a search for lower electronic states (112 atoms): 16 s on one H200.", "ωB97M-V single point in our DFT code, with a search for lower electronic states (112 atoms): 26 s on one H200.", "rev-vdW-DF2 single points on 3 structures in our DFT code, with a search for lower electronic states (117 atoms): 193 s on 16 vCPUs (AMD EPYC 9755).", "RPBE single points on 3 structures in our DFT code, with a search for lower electronic states (117 atoms): 110 s on 16 vCPUs (Intel Xeon).", "HSE06-D3(BJ) single points on 3 structures in our DFT code, with a search for lower electronic states (117 atoms): 42 s on one H100.", "ωB97M-V single points on 3 structures in our DFT code, with a search for lower electronic states (117 atoms): 93 s on one H100.", "r²SCAN+rVV10 force constants by finite differences in our DFT code, 4 runs (112 to 117 atoms): 215 to 1,626 s each on 16 vCPUs (AMD EPYC, Intel Xeon).", "r²SCAN+rVV10 force constants by finite differences in our DFT code (5 atoms): 197 s on 8 vCPUs (Intel Xeon).", "single points of a molecule or a capped cluster in HSE06-D3(BJ), ωB97M-V, r²SCAN+rVV10, in a triple-zeta basis, in our DFT code, 5 runs (5 to 23 atoms): 9 to 201 s each on 8 vCPUs (AMD EPYC, AMD EPYC 9755, Intel Xeon).", "CCSD(T) of a molecule or a capped cluster in a triple-zeta basis, with MP2 in a quadruple-zeta one, in our DFT code, 2 runs (5 to 18 atoms): 47 to 48 s each on 16 vCPUs (AMD EPYC).", "CCSD(T) of a molecule or a capped cluster in a triple-zeta basis, with MP2 in a quadruple-zeta one, in our DFT code, 3 runs (23 atoms): 111 to 602 s each on 32 vCPUs (AMD EPYC, Intel Xeon)."]}